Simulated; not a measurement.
{"formula": "Tl3Mn2ZrTe6", "space_group": "C2/m", "property": "magnetic ground state among collinear orders", "method": {"name": "r²SCAN+rVV10", "program": "dft", "known_error": "On metals of V to Ni other than oxides and halides in our tests, it told rightly whether a magnet has a net moment or is an antiferromagnet in 82 of 96, made strong magnets' net moments 14% too large on average, and gave moments to 13 of 22 that have no magnetic order. Its competing phases and elements may have used any of our builds. Put on one zero, their energies agreed within 0.13 meV per atom in nine of ten, but about one magnetic run in fifty ended in another state."}, "notes": ["The moments are spins alone, and a site's is that within a sphere whose radius is about 0.4 of its atom's shortest bond.", "The values with spin–orbit coupling rest on a further run, with no atom moved and the spins started along c. All the others leave it out.", "The polarisation is averaged over about 0.1 eV.", "Moments that are too large can reverse the polarisation's sign, as they do in iron.", "In our tests, without rVV10, r²SCAN made most magnetic metals' net moments too large, a few by over half. A weak moment can be several times too large, and even a large one may not be real."], "caution": "Some of these results are doubtful; see the notes after them.", "structure": {"cell": {"a": 7.272, "b": 12.598, "c": 8.179, "beta": 107.18}, "sites": [["Tl", "2a", 0, 0, 0], ["Tl", "4g", 0, 0.3382, 0], ["Mn", "4h", 0, 0.1679, 0.5], ["Zr", "2d", 0, 0.5, 0.5], ["Te", "4i", 0.2302, 0, 0.702], ["Te", "8j", 0.236, 0.3318, 0.7044]], "relaxed_in": "r²SCAN+rVV10", "starting_structure": "a calculated one from the Alexandria database"}, "values": {"magnetic_order": "ferromagnetic", "kind_of_order_is_decided_in_this_method": true, "net_moment_μB_per_formula_unit": 9.27, "magnetisation_T": 0.3, "site_moments_μB": {"Mn": 4.36, "Zr": 0.12}, "spin_polarisation_at_fermi_level_percent": 82, "with_spin_orbit": {"sizes_of_spin_moments_μB": {"Mn": 4.37}, "net_spin_moment_μB_per_formula_unit": 9.36}, "without_it_on_the_same_k_points": {"sizes_of_spin_moments_μB": {"Mn": 4.37}, "net_spin_moment_μB_per_formula_unit": 9.36}, "list_of_orders": [{"order": "parallel spins", "energy_meV_per_magnetic_atom": 0}, {"order": "spins opposed in none of the Mn–Mn pairs at 4.18 Å, none at 4.23 Å and half at 8.18 Å", "energy_meV_per_magnetic_atom": 16.5}, {"order": "spins opposed in all of the Mn–Mn pairs at 4.18 Å, none at 4.23 Å and all at 8.18 Å", "energy_meV_per_magnetic_atom": 27}, {"order": "spins opposed in half of the Mn–Mn pairs at 4.18 Å, none at 4.23 Å and half at 8.18 Å", "energy_meV_per_magnetic_atom": 30}]}, "ground_state": {"method": "r²SCAN+rVV10", "program": "dft", "energy_above_hull_meV_per_atom": 19}, "notes_on_the_results": {"notes": ["By their coarse meshes of k-points, the list's energies can be several meV off.", "This is the lowest state found from 11 collinear starts. The list's distances and energies, per Mn, are from rougher runs with fewer k-points, on the structure relaxed from parallel spins. With the two compared states relaxed and with the full k-points, the best other state of short period (spins opposed in all of the pairs at 4.18 Å, none at 4.23 Å and all at 8.18 Å) lies 22 meV per Mn higher. An order that turns over less often, as with two layers up and two down, or unevenly, as with one spin in four, lies closer to parallel spins, at +16.2 meV per Mn with the full k-points, but isn't counted as the best other state. The list leaves out further states, from +34 up."]}}